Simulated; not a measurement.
{"formula": "Sc2AlMoO6", "space_group": "R3", "property": "band gap and magnetic moments under pressure", "method": {"name": "r²SCAN+U (U = 2.7 eV on Mo), from cells of slightly less and more volume with the shape and atoms relaxed, at 0 K", "program": "our DFT code", "known_error": "In our tests of r²SCAN on nine mostly stiff crystals without moments, the gap's dE/d ln V was on average 1.0 eV from the measured one and its dE/dP 7 meV per GPa, though a soft crystal's error per GPa can be many times that, and those tests say nothing of a magnet's slopes."}, "notes": ["The remaining notes are on the crystal's structure and ground state.", "In r²SCAN+U, our DFT code puts Mo₂O₃, of which our lists have no measured sample, 0.2 eV per Mo below a mixture of Mo and MoO₂, with the metal at its fitted energy. VASP, whose U acts on other orbitals, puts it 0.1 eV above. So the energy of a reaction in which trivalent Mo changes its valence is unsure by a few tenths of an eV per Mo, which can bear on the energy above the hull.", "The gap in r²SCAN+U may be too narrow, but a U on Mo or W can also open a gap in a crystal that is really a metal.", "r²SCAN+U can choose the wrong magnetic order, or give one to a crystal that really has none."], "structure": {"cell": {"a": 5.21, "c": 13.876}, "sites": [["Sc", "3a", 0, 0, 0], ["Sc", "3a", 0, 0, 0.5], ["Al", "3a", 0, 0, 0.2084], ["Mo", "3a", 0, 0, 0.7087], ["O", "9b", 0.0342, 0.3341, 0.2748], ["O", "9b", 0.0517, 0.6756, 0.782]], "relaxed_in": "r²SCAN+U (U = 2.7 eV on Mo)", "starting_structure": "a calculated one from the Alexandria database"}, "values": {"gap_slope_with_pressure_meV_per_GPa": -8.7, "gap_slope_with_log_volume_eV": 1.75, "least_direct_gap_slope_with_log_volume_eV": 1.44, "log_moment_slope_with_log_volume": 0.15, "hydrostatic_bulk_modulus_GPa": 202}, "ground_state": {"method": "r²SCAN+U", "program": "our DFT code", "energy_above_hull_meV_per_atom": 58, "band_gap_eV": 3.16, "magnetic_order": "antiferromagnetic"}, "notes_on_the_results": {"notes": ["With 2% less and more volume (steps of 0.02 in ln V), and the shape and atoms relaxed, in the same magnetic order, the pressure changes by +4.20 and −3.89 GPa, which is a bulk modulus of 202 GPa. Each 1% of volume changes a by 0.26% and c by 0.47%.", "The r²SCAN+U gap changes by −36 meV when squeezed and by +34 meV when stretched, so dE/d ln V is 1.75 eV and dE/dP is −8.7 meV per GPa.", "The least direct gap changes by −30 meV when squeezed and by +28 meV when stretched, so its dE/d ln V is 1.44 eV and its dE/dP is −7.1 meV per GPa.", "The integral of the spin density's size, which is 0.31 μB per atom, changes by −0.29% when squeezed and by +0.29% when stretched, so d ln m/d ln V is 0.15."]}, "run_times": {"this_property": ["Our DFT code, r²SCAN+U relaxation in a fixed cell, 9 runs (20 atoms, 192 k-points, spin-polarised): from 46 s (2 steps) to 79 s (4 steps) on 16 vCPUs (AMD EPYC), summing to 9.7 min.", "Our DFT code, r²SCAN+U single point with band energies, 3 runs (20 atoms, 192 k-points, bands at 94 k-points, spin-polarised): 39 to 52 s each on 16 vCPUs (AMD EPYC), summing to 2.2 min.", "Together these used 3.2 vCPU-hours."]}}